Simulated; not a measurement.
{"formula": "Ru2NbIn", "space_group": "Fm-3m", "property": "orbital make-up of the electronic states", "method": {"name": "r²SCAN, with Löwdin's projections of the states", "program": "our DFT code", "known_error": "In our tests on 61 crystals, our DFT code and VASP agreed within 0.05 eV on a centre and 1 point on a share nine times in ten, but another choice of orbitals often changes a share by 10 to 60% of itself, and typically moves a centre by 0.1 eV, or by 0.3 for an early metal's d and 0.7 for a metal's p."}, "notes": ["Our DFT code projects the states on free atoms' orbitals, made orthogonal by Löwdin's method, and our own script averages over energy, so counts and shares are approximate.", "A shell's centre is the mean energy of the middle 80% of its filled states, over all its element's atoms, and its marks are the means around their 10% and 90% points. Its count includes its share of the bonds, so a formally empty shell has one too.", "Energies are from the Fermi level, and states are counted down to −12 eV, or −17 for Nb 4d, In 5s and In 5p. A shell may have gaps between its marks, so its centre is a mean and needn't be a level. Weight in a distant band can pull a mark far out, and the centre too.", "Densities of states are of both spins, and are converged to about 5%, except beside narrow peaks and in dips. Those at the Fermi level are averaged over about 0.1 eV, so beside a steep edge they take in its tail.", "The rest of the states lies in shells that aren't named, such as most elements' outer s, or in no orbital, as between the atoms. Most metals' empty p shells aren't projected on, so their neighbours' counts and shares take in part of that weight.", "These states are calculated without spin–orbit coupling, which would split In 5p."], "structure": {"cell": {"a": 6.34}, "sites": [["Ru", "8c", 0.25, 0.25, 0.25], ["Nb", "4a", 0, 0, 0], ["In", "4b", 0.5, 0.5, 0.5]], "relaxed_in": "r²SCAN", "starting_structure": "a calculated one from the Open Quantum Materials Database"}, "values": {"filled_shells": {"Ru 4d": {"electrons_per_atom": 7.4, "centre_eV": -2.88, "lower_mark_eV": -4.8, "upper_mark_eV": -1.3}, "Nb 4d": {"electrons_per_atom": 3.9, "centre_eV": -3.51, "lower_mark_eV": -5.7, "upper_mark_eV": -1.8}, "In 5s": {"electrons_per_atom": 1.0, "centre_eV": -7.22, "lower_mark_eV": -8.6, "upper_mark_eV": -2.3}, "In 5p": {"electrons_per_atom": 2.2, "centre_eV": -3.95, "lower_mark_eV": -5.8, "upper_mark_eV": -1.6}}, "states_at_the_fermi_level_per_eV_per_atom": 0.043, "mean_states_per_eV_per_atom_in_ranges_from_the_fermi_level": {"−1.5 to 0 eV": 0.47, "−0.3 to 0 eV": 0.033, "0 to 0.3 eV": 0.18, "0 to 1.5 eV": 1.08}, "shares_at_the_fermi_level_percent": {"Nb 4d": 59, "Ru 4d": 35, "In 5p": 3, "the rest": 3}, "states_at_the_fermi_level_per_eV_per_atom_of_its_element": {"Ru 4d": 0.03, "Nb 4d": 0.1, "In 5s": 0.0, "In 5p": 0.004}}, "ground_state": {"method": "r²SCAN", "program": "our DFT code", "energy_above_hull_meV_per_atom": 0, "magnetic_order": "none"}, "notes_on_the_results": {"notes": ["Within 1.5 eV of the Fermi level the density of states, per eV and atom and averaged over about 0.1 eV, is highest (1.84) at +0.75 eV. Within 1.5 eV of the Fermi level it is lowest (0.029) at −0.10 eV."]}, "run_times": {"this_property": ["Our DFT code, r²SCAN single point with density of states (4 atoms, 10×10×10 k-mesh, 18×18×18 k-mesh for the density of states): 13 s on 4 vCPUs (AMD EPYC)."]}}